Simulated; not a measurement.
{"formula": "Ca3CoMnO6", "space_group": "C2/c", "property": "a calculation that gave no result", "of": {"calculation": "magnetocrystalline anisotropy", "settings": {"functional": "r2SCAN", "self-consistent": false}}, "method": {"name": "magnetocrystalline anisotropy, for the crystal as relaxed in r²SCAN+U (U = 2.3 eV on Co and 1.7 eV on Mn)", "program": "dft"}, "notes": ["The remaining notes are on the crystal's structure and ground state.", "In our tests on oxides, the gap in r²SCAN with a U missed measured ones by 0.5 eV on average, and was about as often too wide as too narrow.", "r²SCAN+U can choose the wrong magnetic order, or give one to a crystal that really has none.", "With a U, an order of the d orbitals can distort a crystal far more than it really does."], "structure": {"cell": {"a": 8.809, "b": 9.118, "c": 6.32, "beta": 92.64}, "sites": [["Ca", "4e", 0, 0.1107, 0.25], ["Ca", "8f", 0.1829, 0.43, 0.3877], ["Co", "4e", 0, 0.7454, 0.25], ["Mn", "4c", 0.25, 0.25, 0], ["O", "8f", 0.0644, 0.3508, 0.0434], ["O", "8f", 0.1309, 0.0844, 0.9156], ["O", "8f", 0.2333, 0.3142, 0.7137]], "relaxed_in": "r²SCAN+U (U = 2.3 eV on Co and 1.7 eV on Mn)", "starting_structure": "a measured one from the Crystallography Open Database"}, "ground_state": {"method": "r²SCAN+U", "program": "dft", "energy_above_hull_meV_per_atom": 0, "magnetic_order": "ferrimagnetic"}, "notes_on_the_results": {"notes": ["The anisotropy is not settled, since the spins' response to spin–orbit coupling comes out unstable. An unstable response may be the method's fault, or the calculated collinear order may be no minimum.", "The remaining notes are on the crystal's structure and ground state.", "The crystal's relaxation began in space group R-3c with 22 atoms in the primitive cell, and didn't keep that symmetry."]}, "run_times": {"this_calculation": ["r²SCAN single point with force-theorem magnetic anisotropy, stopped by an error, 3 runs (22 atoms, 36 k-points, spin-polarised): 15 to 49 s each on 16 vCPUs, summing to 1.7 min."]}}